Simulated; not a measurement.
{"formula": "LaInO3", "space_group": "Pnma", "property": "relaxed structure and ground state", "method": {"name": "BLYP", "program": "dft", "in_general": "The crystal is relaxed with density functional theory in a plane-wave PAW code, using BLYP, a GGA functional, with spin. DFT starts from a learned potential's guess (PET-MAD or PET-OMat) where that lies near the starting structure, and from the starting structure too where the guess goes far. A few collinear magnetic orders are tried wherever a moment survives, and the relaxation keeps the starting symmetry unless such an order lowers it. All this is at 0 K, for perfectly ordered crystals, without zero-point energy, spin–orbit coupling, a Hubbard U or long-range dispersion forces."}, "structure": {"cell": {"a": 6.075, "b": 8.457, "c": 5.837}, "sites": [["La", "4c", 0.0549, 0.25, 0.4835], ["In", "4a", 0, 0, 0], ["O", "4c", 0.4482, 0.25, 0.6201], ["O", "8d", 0.1969, 0.5637, 0.6952]], "relaxed_in": "BLYP", "starting_structure": "a measured one from the Crystallography Open Database", "before_relaxation": {"space_group": "Pnma", "cell": {"a": 5.94, "b": 8.216, "c": 5.723}, "sites": [["La", "4c", 0.0551, 0.25, 0.4831], ["In", "4a", 0, 0, 0], ["O", "4c", 0.471, 0.25, 0.615], ["O", "8d", 0.209, 0.5623, 0.692]]}}, "values": {"volume_Å3_per_atom": 14.99, "density_g_per_cm3": 6.68, "formation_energy_eV_per_atom": -2.552, "band_gap_eV": 2.53, "least_direct_gap_eV": 2.53, "magnetic_order": "none"}, "measured": ["Measured at 295 K: a = 5.940 Å, b = 8.216 Å and c = 5.723 Å (Park et al., Acta Crystallographica C, 2003; COD 2013696). The relaxed volume is 7.4% larger. In the measured cell, the relaxed fractional coordinates put every atom within 0.14 Å of its measured place."], "notes_on_the_results": {"notes": ["Relaxed LaInO₃: space group Pnma, 20 atoms in the primitive cell, 14.99 Å³ per atom, 6.68 g/cm³", "Neighbours: La has 8 O at 2.40 to 3.05 Å [1 more O at 3.58 Å]. In has 6 O (2 at 2.21, 2 at 2.23 and 2 at 2.25 Å) [InO₆ octahedron, angles 87 to 93°]. O1 has 2 In at 2.25 Å and 2 La at 2.40 and 2.52 Å. O2 has 2 In at 2.21 and 2.23 Å and 3 La (1 at 2.43, 1 at 2.75 and 1 at 3.05 Å). The shortest La–In distance is 3.43 Å.", "Formation energy: −2.552 eV per atom, from double hcp La (space group P6_3/mmc), tetragonal In (space group I4/mmm) and O₂ molecules.", "Magnetism: no moments survive from a start with parallel spins.", "Band gap (BLYP): 2.53 eV, direct, at Γ."]}, "run_times": {"this_calculation": ["BLYP single point, 2 runs (20 atoms): 12 s (36 k-points, spin-polarised) and 16 s (144 k-points) on 4 vCPUs (AMD EPYC).", "BLYP relaxation (20 atoms, 36 k-points, 6 steps): 13 s on 4 vCPUs (AMD EPYC).", "BLYP single point with band energies (20 atoms, 36 k-points, bands at 72 k-points): 8 s on 16 vCPUs (AMD EPYC).", "BLYP single point with band energies (20 atoms, 36 k-points, bands at 4 k-points): 7 s on 4 vCPUs (AMD EPYC).", "Together these used 5.3 vCPU-minutes."]}}